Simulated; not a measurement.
{"formula": "HgSbAs", "space_group": "R3m", "property": "Raman spectrum", "method": {"name": "harmonic modes at Γ, from force constants by displacements in r²SCAN+rVV10", "program": "The DFT code, with our own scripts for the modes and their symmetries", "known_error": "In our tests on 8 metals, half of 23 measured Raman lines were met within 2.1%, but three were 13 to 15% off."}, "notes": ["Only a few kinds of bond are examined in naming a mode's motion, so it may also stretch others.", "The lines' areas aren't calculated.", "The k-points can move a metal's low modes far: in our tests a denser mesh raised one by half in one metal, and made a large imaginary one real in another.", "Wavevectors q are in the reciprocal axes of the conventional cell.", "The values leave out spin–orbit coupling."], "caution": "Some of these results are doubtful; see the notes after them.", "values": {"lines_allowed_by_symmetry": 4, "strongest_line_cm-1": null, "strongest_line_percent_of_area": null, "strongest_line_efficiency_1e-9_per_cm_per_sr": null, "total_efficiency_1e-9_per_cm_per_sr": null, "lines": [{"frequency_cm-1": 32, "symmetry": "E", "kinetic_energy_and_motion": "Hg 50%, Sb 31%, As 20%"}, {"frequency_cm-1": 63, "symmetry": "A1", "kinetic_energy_and_motion": "Hg 50%, Sb 32%, As 19%"}, {"frequency_cm-1": 189, "symmetry": "E", "kinetic_energy_and_motion": "As 61%, Sb 39%; stretches Sb–As"}, {"frequency_cm-1": 232, "symmetry": "A1", "kinetic_energy_and_motion": "As 63%, Sb 37%; stretches Sb–As"}], "optical_modes_by_where_symmetry_allows_them": {"Raman and infrared": "2A1 + 2E"}}, "structure": {"cell": {"a": 3.864, "c": 19.985}, "sites": [["Hg", "3a", 0, 0, 0], ["Sb", "3a", 0, 0, 0.4699], ["As", "3a", 0, 0, 0.2113]], "relaxed_in": "r²SCAN+rVV10", "starting_structure": "a calculated one from the Alexandria database"}, "ground_state": {"method": "r²SCAN+rVV10", "program": "dft", "energy_above_hull_meV_per_atom": 75, "magnetic_order": "none"}, "notes_on_the_results": {"notes": ["In r²SCAN+rVV10 the crystal has no gap, so any laser would be in resonance.", "Its harmonic spectrum, by frozen waves, has a mode of 10i cm⁻¹ at q = (1/4, 0, 1), so the crystal may distort at 0 K, and all of this is for the undistorted structure.", "The remaining notes are on the crystal's structure and ground state.", "The crystal's strongest bonds, judged by their lengths, formed layers before its relaxation, and now form a three-dimensional network."]}, "run_times": {"this_property": ["r²SCAN+rVV10 finite-difference Γ-point phonons with their ground state (3 atoms, 2,916 k-points): 1.8 min on 16 vCPUs (AMD EPYC)."]}}